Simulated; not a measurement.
{"molecule": "Mo(NtBu)2Me2", "what": "How bis(tert-butylimido)dimethylmolybdenum ionises, takes up an electron and breaks into ions, in the gas", "formula": "C10H24MoN2", "ligands": {"NtBu": "tert-butylimido", "Me": "methyl"}, "about": "Each species is calculated as one molecule in vacuum, in its lowest form found. Molecules are chosen to fill series, and some have never been made.", "series": ["The ions of Mo(NtBu)2X2, in the gas", "The ions of Mo(NtBu)ₙMe2, in the gas", "The ions of Mo(NtBu)2Meₙ, in the gas", "Ions by the loss of NtBu from Mo(NtBu)2X2, in the gas", "Ions by the loss of NtBu from Mo(NtBu)2Meₙ, in the gas", "Ions by the loss of X from Mo(NtBu)2X2, in the gas", "Ions by the loss of Me from Mo(NtBu)ₙMe2, in the gas"], "method": {"program": "PySCF 2.15.1, with density fitting. Our own code converges most of its orbitals, by direct minimisation, moves the atoms, and does some of its sums in a faster order.", "structures": "Relaxed in ωB97X-D3(BJ) and def2-TZVP (def2-SVP on C and H past 12 atoms), with core potentials beyond Kr, and with diffuse s and p functions for an anion. Differences of its forces gave the harmonic vibrations. Hirshfeld's charges and spins rest on spherical, spin-restricted Hartree–Fock atoms in their ground configurations, with fractional fillings.", "search": "A neutral's shapes, conformers and spins were searched with the learned potential OrbMol-v2, and then with DFT. Each ion was relaxed in its likely spins, first in def2-SVP, from the neutral's structure, from forms that the potential proposed and, with up to 8 atoms, from stretched and bent ones. It's the lowest form that any start reached, even if its bonds changed. Other isomers weren't searched for, and may lie lower.", "energies": "Differences of single points on those structures, with all electrons and scalar relativity (X2C), in x2c-TZVPPall with diffuse s, p and d functions (on H, x2c-TZVPall with a diffuse s). Each electronic state is the lowest found in ωB97X-D3(BJ), and the other methods start from it. Open shells are unrestricted, and so is a singlet where that was found to lower it. The main method is ωB97M-V, whose VV10 term is added after convergence, and B2GP-PLYP is a double hybrid. Each species has the spin that is lowest in ωB97M-V, unless all three other functionals put another lower. PBE0, and r²SCAN more so, tend to spread a hole or an extra electron too widely, which makes such ions too stable. An anion counts only if it holds its electron, in ωB97M-V and at its own structure, since the energy of one that doesn't depends on the basis.", "shared_terms": "Every method's value includes the same spin–orbit shift, from two-component X2C with Boettger's screening, in a split-valence basis, with 30% exact and 70% non-collinear Slater exchange, whose spin part is scaled where a transition metal's spin would otherwise change. In tests that scaling itself lowered a state by up to 0.14 eV (2% of an ionisation energy), and which states had it isn't recorded. The shift can also miss much of a degenerate level's lowering, which matters most in small radicals of heavy metals. Adiabatic values and thresholds are for 0 K, with the same unscaled zero-point energies. Vertical ones have none. An affinity is positive where the anion lies below the neutral.", "neutrals_whose_search_was_refined_in_PBE0-D3(BJ)_in_dft": ["Mo(NtBu)2Me2", "Mo(NtBu)2Me", "CH3"]}, "checks_against_measurements": ["On 24 measured vertical ionisation energies of transition metals' compounds (d⁰ and d¹⁰ halides and oxides, metallocenes and two carbonyls), ωB97M-V is off by a mean of 0.22 eV (2.3%), which passes the limit of 5% that was set beforehand, as do its trends. It had no case like this one, so this counts as unchecked.", "On 23 measured adiabatic ionisation energies of transition metals' compounds (small oxides, carbonyls, Cp compounds and three monofluorides), ωB97M-V is off by a mean of 0.22 eV (2.9%), which passes the limit of 5% that was set beforehand, as do its trends. It had no case like this one, so this counts as unchecked.", "On 36 measured adiabatic electron affinities of transition metals' compounds (mostly oxides and carbonyls, with only two halides), ωB97M-V is off by a mean of 0.20 eV (9.8%), which passes the limit of 12% that was set beforehand, as do its trends. It had no case like this one, so this counts as unchecked.", "On 14 measured vertical detachment energies (two thirds of them of metal halides' closed-shell anions), ωB97M-V is off by a mean of 0.13 eV (2.7%), but that is too few to judge. It gave no value for 1 more. Its mean signed error is -2.0%, and its largest is 0.22 eV. Its differences between related molecules are 17% off, and 5 of the 5 that are clearly not zero have the right sign. The other methods' mean errors are PBE0-D3(BJ) 11.1% on 14, r²SCAN-D4 15.0% on 14, B2GP-PLYP-D3(BJ) 5.4% on 14, CCSD(T) 1.2% on 14.", "On 16 measured thresholds of dissociative ionisation (of halomethanes, three hydrides and three carbonyls), ωB97M-V is off by a mean of 0.25 eV (2.1%), which passes the limit of 3% that was set beforehand, as do its trends. It had no case like this one, so this counts as unchecked.", "Vertical affinities and the other thresholds have no check of their own."], "check_of_the_search": "120 of these molecules, of up to 25 atoms, were drawn at random and calculated again from other starts, with twice the search. Of 63 main-group ones, 59 kept their ionisation energies and adiabatic affinity within 0.05 eV (about 0.5% of an ionisation energy), and in 1 a value changed by over 0.2 eV or only one search found the ion. Of 57 with a transition metal, 54 kept their ionisation energies and adiabatic affinity within 0.05 eV (about 0.5% of an ionisation energy), and in none a value changed by over 0.2 eV or only one search found the ion.", "check_in_a_second_code": "Psi4 1.11 repeated ωB97M-V's single points for 56 small molecules drawn at random, from its own first guess and with no search for the electronic state. Of 99 adiabatic ionisation energies and affinities, 88 agree within 0.02 eV (about 0.2% of an ionisation energy, or 1% of an affinity), and 9 differ by over 0.1 eV. In 8 of those Psi4's total energies are the higher, as they would be if it stopped in a higher state. The median difference is 0.3 meV. ", "doubts": ["Some of these results are doubtful; see the notes after them."], "ionisation": {"vertical_ionisation_energy": {"eV": {"ωB97M-V": 8.37, "PBE0-D3(BJ)": 7.99, "r²SCAN-D4": 7.79, "B2GP-PLYP-D3(BJ)": 8.75}, "agreement": "They agree on its sign, and span 0.96 eV (11% of ωB97M-V's).", "of_which_eV": {"spin–orbit": 0.0}}, "adiabatic_ionisation_energy": {"eV": {"ωB97M-V": 7.72, "PBE0-D3(BJ)": 7.47, "r²SCAN-D4": 7.37, "B2GP-PLYP-D3(BJ)": 8.12}, "agreement": "They agree on its sign, and span 0.75 eV (10% of ωB97M-V's).", "of_which_eV": {"zero-point": -0.07, "spin–orbit": 0.0}}, "the_ion's_relaxation_from_the_neutral's_structure_in_ωB97M-V_eV": -0.58, "the_orbital_that_is_emptied_in_ωB97M-V": {"percent_on": {"N 2p": 60, "C 2p": 30}, "rms_radius_Å": 2.2, "without_that_electron_it_is_a": "doublet"}}, "attachment": {"vertical_electron_affinity": {"eV": {"ωB97M-V": 0.31, "PBE0-D3(BJ)": 0.16, "r²SCAN-D4": 0.08, "B2GP-PLYP-D3(BJ)": -0.16}, "agreement": "They disagree on its sign, and span 0.47 eV (152% of ωB97M-V's).", "of_which_eV": {"spin–orbit": 0.0}}, "adiabatic_electron_affinity": {"eV": {"ωB97M-V": 0.96, "PBE0-D3(BJ)": 0.78, "r²SCAN-D4": 0.72, "B2GP-PLYP-D3(BJ)": 0.52}, "agreement": "They agree on its sign, and span 0.44 eV (46% of ωB97M-V's).", "of_which_eV": {"zero-point": 0.1, "spin–orbit": 0.0}}, "anion's_vertical_detachment_energy": {"eV": {"ωB97M-V": 1.51, "PBE0-D3(BJ)": 1.34, "r²SCAN-D4": 1.19, "B2GP-PLYP-D3(BJ)": 1.01}, "agreement": "They agree on its sign, and span 0.50 eV (33% of ωB97M-V's).", "of_which_eV": {"spin–orbit": 0.0}}, "the_ion's_relaxation_from_the_neutral's_structure_in_ωB97M-V_eV": -0.55, "the_extra_electron's_orbital_in_the_relaxed_anion_in_ωB97M-V": {"percent_on": {"Mo 4d": 69, "N 2p": 14, "H 1s": 5, "C 2p": 5}, "rms_radius_Å": 1.6, "without_that_electron_it_is_a": "singlet"}}, "breaking": {"a_threshold_is": "The least energy that an electron has to bring, for two parts at rest in their lowest forms. An ion can appear later than that, since no barrier or rate of breaking is calculated, and attachment happens only at the molecule's resonances, which aren't calculated either. A negative threshold means that the step gives out energy. To break a bond into neutrals or an ion pair, an electron usually has to excite the molecule first, which can take several eV more than the energy given. Only the breaks that are listed were calculated, and another, such as one within a ligand or the loss of H2 or HX, may need less.", "breaks": [{"parts": [{"species": "Mo(NtBu)Me2", "name": "(tert-butylimido)dimethylmolybdenum", "spins": {"Mo(NtBu)Me2": "triplet", "Mo(NtBu)Me2⁺": "doublet", "Mo(NtBu)Me2⁻": "doublet"}, "in_ωB97M-V_eV": {"adiabatic ionisation energy": 6.39, "adiabatic electron affinity": 0.81}}, {"species": "NtBu", "name": "tert-butylnitrene", "spins": {"NtBu": "triplet", "NtBu⁺": "doublet", "NtBu⁻": "doublet"}, "in_ωB97M-V_eV": {"adiabatic ionisation energy, to NtBu⁺ (rearranged)": 6.0, "adiabatic electron affinity": 0.28}, "notes": ["NtBu⁺ has 1 stretched or broken C–C bond (2.60 Å) and 1 new C–N contact at a bonding distance (1.42 Å)."]}], "thresholds": [{"bond dissociation energy at 0 K": "Mo(NtBu)2Me2 → Mo(NtBu)Me2 + NtBu", "eV": {"ωB97M-V": 4.92, "PBE0-D3(BJ)": 4.94, "r²SCAN-D4": 5.08, "B2GP-PLYP-D3(BJ)": 5.74}, "agreement": "They agree on its sign, and span 0.82 eV (17% of ωB97M-V's).", "of_which_eV": {"zero-point": -0.19, "spin–orbit": 0.0}}, {"dissociative ionisation": "e⁻ + Mo(NtBu)2Me2 → Mo(NtBu)Me2⁺ + NtBu + 2 e⁻", "eV": {"ωB97M-V": 11.32, "PBE0-D3(BJ)": 11.2, "r²SCAN-D4": 11.22, "B2GP-PLYP-D3(BJ)": 11.84}, "agreement": "They agree on its sign, and span 0.64 eV (6% of ωB97M-V's).", "of_which_eV": {"zero-point": -0.13, "spin–orbit": 0.0}, "dissociation_energy_of_Mo(NtBu)2Me2⁺_into_these_in_ωB97M-V_eV": 3.6}, {"dissociative ionisation": "e⁻ + Mo(NtBu)2Me2 → Mo(NtBu)Me2 + NtBu⁺ (rearranged) + 2 e⁻", "eV": {"ωB97M-V": 10.93, "PBE0-D3(BJ)": 10.87, "r²SCAN-D4": 10.98, "B2GP-PLYP-D3(BJ)": 11.75}, "agreement": "They agree on its sign, and span 0.88 eV (8% of ωB97M-V's).", "of_which_eV": {"zero-point": -0.19, "spin–orbit": 0.0}, "dissociation_energy_of_Mo(NtBu)2Me2⁺_into_these_in_ωB97M-V_eV": 3.21}, {"dissociative attachment": "e⁻ + Mo(NtBu)2Me2 → Mo(NtBu)Me2⁻ + NtBu", "eV": {"ωB97M-V": 4.12, "PBE0-D3(BJ)": 4.34, "r²SCAN-D4": 4.43, "B2GP-PLYP-D3(BJ)": 4.91}, "agreement": "They agree on its sign, and span 0.79 eV (19% of ωB97M-V's).", "of_which_eV": {"zero-point": -0.27, "spin–orbit": 0.0}, "dissociation_energy_of_Mo(NtBu)2Me2⁻_into_these_in_ωB97M-V_eV": 5.07}, {"dissociative attachment": "e⁻ + Mo(NtBu)2Me2 → Mo(NtBu)Me2 + NtBu⁻", "eV": {"ωB97M-V": 4.65, "PBE0-D3(BJ)": 4.74, "r²SCAN-D4": 4.79, "B2GP-PLYP-D3(BJ)": 5.5}, "agreement": "They agree on its sign, and span 0.85 eV (18% of ωB97M-V's).", "of_which_eV": {"zero-point": -0.27, "spin–orbit": 0.0}, "dissociation_energy_of_Mo(NtBu)2Me2⁻_into_these_in_ωB97M-V_eV": 5.61}, {"ion pair": "e⁻ + Mo(NtBu)2Me2 → Mo(NtBu)Me2⁻ + NtBu⁺ (rearranged) + e⁻", "eV": {"ωB97M-V": 10.12, "PBE0-D3(BJ)": 10.26, "r²SCAN-D4": 10.34, "B2GP-PLYP-D3(BJ)": 10.91}, "agreement": "They agree on its sign, and span 0.79 eV (8% of ωB97M-V's).", "of_which_eV": {"zero-point": -0.27, "spin–orbit": 0.0}}]}, {"parts": [{"species": "Mo(NtBu)2Me", "name": "bis(tert-butylimido)(methyl)molybdenum", "spins": {"Mo(NtBu)2Me": "doublet", "Mo(NtBu)2Me⁺": "singlet", "Mo(NtBu)2Me⁻": "singlet"}, "in_ωB97M-V_eV": {"adiabatic ionisation energy": 6.57, "adiabatic electron affinity": 1.26}}, {"species": "CH3", "name": "methyl radical", "spins": {"CH3": "doublet", "CH3⁺": "singlet", "CH3⁻": "singlet"}, "in_ωB97M-V_eV": {"adiabatic ionisation energy": 9.74, "adiabatic electron affinity": 0.05}}], "thresholds": [{"bond dissociation energy at 0 K": "Mo(NtBu)2Me2 → Mo(NtBu)2Me + CH3", "eV": {"ωB97M-V": 2.94, "PBE0-D3(BJ)": 2.93, "r²SCAN-D4": 2.83, "B2GP-PLYP-D3(BJ)": 3.07}, "agreement": "They agree on its sign, and span 0.24 eV (8% of ωB97M-V's).", "of_which_eV": {"zero-point": -0.17, "spin–orbit": 0.0}}, {"dissociative ionisation": "e⁻ + Mo(NtBu)2Me2 → Mo(NtBu)2Me⁺ + CH3 + 2 e⁻", "eV": {"ωB97M-V": 9.51, "PBE0-D3(BJ)": 9.34, "r²SCAN-D4": 9.22, "B2GP-PLYP-D3(BJ)": 9.16}, "agreement": "They agree on its sign, and span 0.35 eV (4% of ωB97M-V's).", "of_which_eV": {"zero-point": -0.11, "spin–orbit": 0.0}, "dissociation_energy_of_Mo(NtBu)2Me2⁺_into_these_in_ωB97M-V_eV": 1.8}, {"dissociative ionisation": "e⁻ + Mo(NtBu)2Me2 → Mo(NtBu)2Me + CH3⁺ + 2 e⁻", "eV": {"ωB97M-V": 12.68, "PBE0-D3(BJ)": 12.92, "r²SCAN-D4": 12.98, "B2GP-PLYP-D3(BJ)": 12.84}, "agreement": "They agree on its sign, and span 0.30 eV (2% of ωB97M-V's).", "of_which_eV": {"zero-point": -0.13, "spin–orbit": 0.0}, "dissociation_energy_of_Mo(NtBu)2Me2⁺_into_these_in_ωB97M-V_eV": 4.96}, {"dissociative attachment": "e⁻ + Mo(NtBu)2Me2 → Mo(NtBu)2Me⁻ + CH3", "eV": {"ωB97M-V": 1.68, "PBE0-D3(BJ)": 1.93, "r²SCAN-D4": 1.87, "B2GP-PLYP-D3(BJ)": 2.03}, "agreement": "They agree on its sign, and span 0.35 eV (21% of ωB97M-V's).", "of_which_eV": {"zero-point": -0.27, "spin–orbit": -0.01}, "dissociation_energy_of_Mo(NtBu)2Me2⁻_into_these_in_ωB97M-V_eV": 2.64}, {"dissociative attachment": "e⁻ + Mo(NtBu)2Me2 → Mo(NtBu)2Me + CH3⁻", "eV": {"ωB97M-V": 2.89, "PBE0-D3(BJ)": 3.0, "r²SCAN-D4": 2.96, "B2GP-PLYP-D3(BJ)": 3.12}, "agreement": "They agree on its sign, and span 0.23 eV (8% of ωB97M-V's).", "of_which_eV": {"zero-point": -0.2, "spin–orbit": 0.0}, "dissociation_energy_of_Mo(NtBu)2Me2⁻_into_these_in_ωB97M-V_eV": 3.85}, {"ion pair": "e⁻ + Mo(NtBu)2Me2 → Mo(NtBu)2Me⁺ + CH3⁻ + e⁻", "eV": {"ωB97M-V": 9.46, "PBE0-D3(BJ)": 9.41, "r²SCAN-D4": 9.35, "B2GP-PLYP-D3(BJ)": 9.21}, "agreement": "They agree on its sign, and span 0.25 eV (3% of ωB97M-V's).", "of_which_eV": {"zero-point": -0.14, "spin–orbit": 0.0}}]}], "notes": ["In ωB97M-V the lowest dissociative ionisation here is e⁻ + Mo(NtBu)2Me2 → Mo(NtBu)2Me⁺ + CH3 + 2 e⁻, at 9.51 eV. It's the lowest in the other methods too.", "In ωB97M-V the lowest dissociative attachment here is e⁻ + Mo(NtBu)2Me2 → Mo(NtBu)2Me⁻ + CH3, at 1.68 eV. It's the lowest in the other methods too."]}, "structures": [{"species": "Mo(NtBu)2Me2", "spin": "singlet", "in_ωB97X-D3(BJ)": {"parts": [{"part": "Mo", "count": 1, "Hirshfeld_charge_e": 0.73}, {"part": "NtBu", "count": 2, "distances_Å": {"Mo–N": 1.719}, "Hirshfeld_charge_e": -0.2}, {"part": "Me", "count": 2, "distances_Å": {"Mo–C": 2.121}, "Hirshfeld_charge_e": -0.16}], "angles_degrees": {"C–Mo–C": [117], "C–Mo–N": [107], "N–Mo–N": [114]}, "zero_point_energy_eV": 8.877, "atoms_Å": "Mo 0.000 0.000 0.000; C 1.091 3.123 1.749; C 1.964 1.882 1.524; C 3.095 2.184 0.531; C 2.544 1.393 2.859; N 1.149 0.815 0.985; H 0.679 3.483 0.796; H 1.681 3.936 2.202; H 0.251 2.883 2.419; H 3.704 1.283 0.362; H 2.681 2.504 -0.437; H 3.748 2.982 0.916; H 3.185 2.167 3.310; H 1.733 1.154 3.564; H 3.146 0.485 2.705; C -1.998 3.100 -1.021; C -1.109 2.211 -1.901; C -1.877 1.762 -3.153; C 0.173 2.951 -2.303; N -0.762 1.022 -1.153; H -2.297 4.010 -1.565; H -2.906 2.555 -0.723; H -1.461 3.397 -0.107; H -2.176 2.634 -3.757; H -2.782 1.205 -2.867; H -1.248 1.105 -3.772; H -0.065 3.836 -2.914; H 0.830 2.288 -2.887; H 0.723 3.283 -1.411; C -1.526 -0.704 1.294; H -1.079 -1.375 2.048; H -2.268 -1.264 0.699; H -2.054 0.103 1.826; C 1.067 -1.470 -1.096; H 1.854 -1.049 -1.740; H 1.543 -2.167 -0.385; H 0.360 -2.025 -1.737"}}, {"species": "Mo(NtBu)2Me2⁺", "spin": "doublet", "⟨S²⟩_in_ωB97M-V": 0.82, "starts_relaxed": {"by the learned potential": 36, "by DFT": 3}, "in_ωB97X-D3(BJ)": {"parts": [{"part": "Mo", "count": 1, "Hirshfeld_charge_e": 0.83, "Hirshfeld_spin": -0.21}, {"part": "NtBu", "count": 2, "distances_Å": {"Mo–N": 1.736}, "Hirshfeld_charge_e": 0.14, "Hirshfeld_spin": 0.6}, {"part": "Me", "count": 2, "distances_Å": {"Mo–C": 2.079}, "Hirshfeld_charge_e": -0.05, "Hirshfeld_spin": 0.0}], "angles_degrees": {"C–Mo–C": [118], "C–Mo–N": [109], "N–Mo–N": [101]}, "zero_point_energy_eV": 8.809, "atoms_Å": "Mo 0.000 0.000 0.000; C 3.071 2.458 0.148; C 2.176 1.927 1.276; C 2.982 1.056 2.261; C 1.447 3.060 2.012; N 1.186 1.058 0.698; H 3.565 1.630 -0.382; H 3.845 3.114 0.571; H 2.481 3.041 -0.575; H 2.333 0.653 3.052; H 3.478 0.225 1.738; H 3.756 1.682 2.730; H 2.186 3.726 2.480; H 0.841 3.653 1.311; H 0.791 2.658 2.798; C -1.185 1.897 -3.271; C -1.564 2.098 -1.799; C -1.071 3.463 -1.274; C -3.074 1.937 -1.567; N -0.882 1.115 -1.002; H -1.686 2.657 -3.889; H -0.098 1.994 -3.411; H -1.501 0.904 -3.623; H -1.559 4.258 -1.855; H 0.018 3.558 -1.398; H -1.330 3.591 -0.213; H -3.613 2.702 -2.146; H -3.324 2.061 -0.503; H -3.418 0.948 -1.903; C -1.252 -0.709 1.500; H -0.636 -1.368 2.143; H -2.028 -1.321 1.001; H -1.745 0.044 2.132; C 0.956 -1.395 -1.209; H 1.606 -0.998 -2.001; H 1.559 -2.040 -0.541; H 0.160 -2.007 -1.674"}}, {"species": "Mo(NtBu)2Me2⁻", "spin": "doublet", "⟨S²⟩_in_ωB97M-V": 0.76, "starts_relaxed": {"by the learned potential": 36, "by DFT": 3}, "in_ωB97X-D3(BJ)": {"parts": [{"part": "Mo", "count": 1, "Hirshfeld_charge_e": 0.59, "Hirshfeld_spin": 0.85}, {"part": "NtBu", "count": 2, "distances_Å": {"Mo–N": 1.77}, "Hirshfeld_charge_e": -0.48, "Hirshfeld_spin": 0.01}, {"part": "Me", "count": 2, "distances_Å": {"Mo–C": 2.18}, "Hirshfeld_charge_e": -0.32, "Hirshfeld_spin": 0.06}], "angles_degrees": {"C–Mo–C": [89], "C–Mo–N": [109, 110], "N–Mo–N": [124]}, "zero_point_energy_eV": 8.774, "atoms_Å": "Mo 0.000 0.000 0.000; C -3.726 1.097 -1.035; C -2.349 1.307 -1.691; C -2.397 0.824 -3.153; C -1.988 2.804 -1.658; N -1.371 0.544 -0.979; H -4.519 1.659 -1.561; H -3.983 0.026 -1.041; H -3.691 1.429 0.015; H -3.145 1.383 -3.744; H -2.647 -0.248 -3.184; H -1.407 0.953 -3.619; H -0.997 2.957 -2.113; H -2.729 3.419 -2.200; H -1.932 3.149 -0.613; C 1.088 3.526 0.900; C 1.863 2.243 1.251; C 2.026 2.144 2.779; C 3.251 2.285 0.587; N 1.156 1.091 0.781; H 0.951 3.592 -0.191; H 0.087 3.493 1.359; H 1.612 4.434 1.251; H 1.034 2.091 3.255; H 2.573 1.224 3.037; H 2.573 3.013 3.189; H 3.804 1.362 0.820; H 3.138 2.343 -0.507; H 3.843 3.153 0.931; C 1.078 -1.566 -1.068; H 0.371 -2.348 -1.400; H 1.811 -2.045 -0.392; H 1.626 -1.206 -1.959; C -0.675 -1.497 1.434; H -1.238 -2.292 0.911; H -1.325 -1.093 2.233; H 0.198 -1.973 1.919"}}], "notes_on_the_results": {"doubts": ["The double hybrid lies 0.77 eV outside the other functionals' range for e⁻ + Mo(NtBu)2Me2 → Mo(NtBu)Me2 + NtBu⁺ (rearranged) + 2 e⁻ (and over 0.6 eV for 2 more thresholds). Either side may be wrong, as where one determinant describes a species badly.", "In the reference determinant of B2GP-PLYP-D3(BJ), Mo(NtBu)2Me2⁺ is a mixture of spins (⟨S²⟩ is 1.01, against 0.75 for a pure doublet), which makes B2GP-PLYP-D3(BJ) less sure.", "The methods disagree on the spin of Mo(NtBu)Me2⁻: the quartet is lower in PBE0-D3(BJ) and r²SCAN-D4, by up to 0.05 eV. The relaxed Mo(NtBu)Me2⁻ is taken as the doublet in every method.", "The methods disagree on the spin of Mo(NtBu)2Me⁻: the triplet is lower in PBE0-D3(BJ), by up to 0.04 eV. The relaxed Mo(NtBu)2Me⁻ is taken as the singlet in every method.", "In the reference determinant of B2GP-PLYP-D3(BJ), Mo(NtBu)2Me2⁺ at the neutral's structure is a mixture of spins (⟨S²⟩ is 1.06, against 0.75 for a pure doublet), which makes B2GP-PLYP-D3(BJ) less sure."]}, "run_times": ["ωB97X-D3(BJ) relaxations of a neutral species, with its vibrations, and its single points in four functionals and with spin–orbit coupling, and its ions at that structure, its Hartree–Fock orbitals and its dipole in small fields, in PySCF, 2 runs (33 to 37 atoms): 4,579 to 7,413 s each on 16 vCPUs (AMD EPYC).", "search over the ions' shapes, conformers and spins, with the learned potential OrbMol-v2, 5 runs (4 to 37 atoms): 24 to 703 s each on 4 vCPUs (AMD EPYC, Intel Xeon).", "ωB97X-D3(BJ) relaxations of a cation, with its vibrations, and its single points in four functionals and with spin–orbit coupling, in PySCF, 2 runs (33 to 37 atoms): 2,802 to 5,171 s each on 16 vCPUs (AMD EPYC).", "ωB97X-D3(BJ) relaxations of an anion, with its vibrations, and its single points in four functionals and with spin–orbit coupling, in PySCF, 2 runs (33 to 37 atoms): 6,433 to 7,113 s each on 16 vCPUs (AMD EPYC).", "search over shapes, conformers and spins, with the learned potential OrbMol-v2, 2 runs (14 to 23 atoms): 24 to 108 s each on 4 vCPUs (AMD EPYC).", "ωB97X-D3(BJ) relaxations of a neutral species, with its vibrations, and its single points in four functionals and with spin–orbit coupling, and its ions at that structure, its Hartree–Fock orbitals and its dipole in small fields, in PySCF (23 atoms): 2,974 s on 8 vCPUs (Intel Xeon).", "ωB97X-D3(BJ) relaxations of a cation, with its vibrations, and its single points in four functionals and with spin–orbit coupling, in PySCF (23 atoms): 1,755 s on 8 vCPUs (AMD EPYC).", "ωB97X-D3(BJ) relaxations of an anion, with its vibrations, and its single points in four functionals and with spin–orbit coupling, in PySCF (23 atoms): 3,832 s on 8 vCPUs (AMD EPYC).", "ωB97X-D3(BJ) relaxations of a neutral species, with its vibrations, and its single points in four functionals and with spin–orbit coupling, and its ions at that structure, its Hartree–Fock orbitals and its dipole in small fields, in PySCF, 2 runs (4 to 14 atoms): 35 to 732 s each on 4 vCPUs (AMD EPYC).", "ωB97X-D3(BJ) relaxations of a cation, with its vibrations, and its single points in four functionals and with spin–orbit coupling, in PySCF, 2 runs (4 to 14 atoms): 17 to 588 s each on 4 vCPUs (AMD EPYC).", "ωB97X-D3(BJ) relaxations of an anion, with its vibrations, and its single points in four functionals and with spin–orbit coupling, in PySCF, 2 runs (4 to 14 atoms): 29 to 656 s each on 4 vCPUs (AMD EPYC)."]}